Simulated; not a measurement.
{"formula": "HfZrCSb", "space_group": "P-3m1", "property": "optical response and colour of a metal", "method": {"name": "r²SCAN", "program": "dft", "known_error": "In our tests on 21 metals, its reflectance near 633 nm missed the measured one by 4 percentage points in the median, but by 19 to 28 in copper, TiN and AuAl₂, and in an earlier test by 38 in VN."}, "notes": ["The spectrum is that of independent particles, without local fields or spin–orbit coupling. The free electrons' damping isn't calculated, but taken as 0.1 eV. The transitions between bands are smeared by 0.1 eV, and their lifetimes, which would smooth peaks and dips, are left out.", "A reflectance is a flat surface's at normal incidence, and the colour is that of its mirror reflection in daylight. They and ε are means over polarisations. The film is free-standing and has that mean ε, and the sunlight is AM1.5G. The sphere is far smaller than the wavelength, and a value for a range is a mean over photon energy. The dip is the lowest clear local minimum from 390 to 750 nm, and its place is only rough.", "The lowest plasmon is taken as the first energy at which ε₁ rises through zero with an ε₂ under 2, or under 5 if that zero is sharp. The strongest peak of energy loss can lie far higher. Over 8 eV ε₁ often grazes zero, so the plasmon can be many eV wide, and another zero could have counted. Its energy hasn't been tested against measurement."], "structure": {"cell": {"a": 3.438, "c": 13.818}, "sites": [["Hf", "2d", "1/3", "2/3", 0.0862], ["Zr", "2d", "1/3", "2/3", 0.4115], ["C", "1a", 0, 0, 0], ["C", "1b", 0, 0, 0.5], ["Sb", "2d", "1/3", "2/3", 0.7528]], "relaxed_in": "r²SCAN", "starting_structure": "a calculated one from the Open Quantum Materials Database"}, "values": {"unscreened_plasma_energy_of_free_electrons_eV": 4.97, "least_unscreened_plasma_energy_over_polarisations_eV": 4.01, "polarisation_of_plasmon_and_onset": "across c", "lowest_plasmon_eV": 18.53, "interband_onset_eV": null, "reflectance_percent": {"450 nm": 44, "550 nm": 52, "633 nm": 59, "650 nm": 59}, "permittivity_at_633_nm": {"ε1": -5.2, "ε2": 19}, "dip_in_reflectance": {"wavelength_nm": 480, "reflectance_percent": 43}, "interband_ε2": {"0.5 eV": 35, "0.75 eV": 35, "1 eV": 27, "1.25 eV": 23, "1.5 eV": 24, "2 eV": 18, "3 eV": 12, "5 eV": 12}, "plasmonic_quality_−ε1/ε2_at_633_nm": 0.27, "colour_CIELAB": {"L*": 77, "a*": 5, "b*": 8, "C*": 9}, "sunlight_absorbed_by_an_opaque_piece_percent": 43, "daylight_through_a_10_nm_film_percent": 32, "width_of_hyperbolic_range_eV": 0.0, "absorption_of_a_small_sphere_in_water_um2_per_um3": {"400 to 700 nm": 17, "700 to 1350 nm": 5.6}, "mean_interband_ε2_from_800_to_2500_nm": 29}, "ground_state": {"method": "r²SCAN", "program": "dft", "energy_above_hull_meV_per_atom": 83, "magnetic_order": "none"}, "notes_on_the_results": {"notes": ["The free electrons' plasma energy is 4.97 eV (5.4 across c and 4.0 along c). The plasmon is given for light polarised across c, where the crystal conducts best. That polarisation's ε₁ first rises through zero at 2.63 eV, but with an ε₂ of 11 that is too damped to count as a plasmon. The lowest zero that is sharp, or has little loss, is the plasmon at 18.53 eV.", "Up to 8 eV, the mean ε₂ of the transitions between bands has a local peak of 14 at 2.9 eV. For light polarised across c, the ε₂ of the transitions between bands is already over 1 at 0.3 eV, the lowest energy that is looked at, so no onset is given. A clear window, in which it stays under 1 just above the plasmon, is looked for only where the plasmon lies under 5 eV.", "At 633 nm, by axis, ε is −8.6 + 21i across c and 1.7 + 17i along c. Depending on the polarisation, it reflects 63% across c and 49% along c, a contrast of 14 points.", "The absorption of a small sphere of it in water has no strong, clear peak between 0.5 and 5 eV, but rises to 41 μm² per μm³ by 5 eV. The sphere's plasmon needs ε₁ near −3.5 and a small ε₂.", "From 1.09 eV to 2.63 eV, ε₁ is negative for one polarisation and positive for another, and that is the widest of several such stretches. But to count as hyperbolic it has to be larger in size than ε₂ in both, and no such range is 0.05 eV wide. Within that stretch it comes nearest at 2.27 eV, where ε is −5.8 + 12i across c and 5.2 + 11i along c."]}, "run_times": {"this_property": ["r²SCAN single point with independent-particle optics (8 atoms, 676 k-points, 121 bands, k·p interpolation between the k-points): 2.7 min on 4 vCPUs (Intel Xeon)."]}}